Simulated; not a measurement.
{"formula": "Ba3MgUS6", "space_group": "R-3c", "property": "relaxed structure and formation energy", "method": {"name": "r²SCAN+rVV10", "program": "dft", "known_error": "On compounds of Pa to Cm in our tests, with or without rVV10, it missed over 50 measured formation enthalpies by 0.07 to 0.08 eV per atom and 147 volumes by 2.2% on average. Its competing phases and elements may have used any of our builds. Put on one zero, their energies agreed within 0.13 meV per atom in nine of ten, but about one magnetic run in fifty ended in another state."}, "notes": ["A learned potential took the relaxation's first steps, and DFT finished it. No distortion of lower symmetry was looked for, except any that an order of spins or orbitals brings, so the crystal may be unstable against one.", "The values with spin–orbit coupling rest on a further run, with no atom moved and the spins started along c. All the others leave it out. With Pa to Cm we haven't tested the coupling's effect on the formation energy against measurement, and it can differ much between functionals and between programs.", "The hull is built from a list of measured and predicted phases of these elements, in the same method. Most of those were relaxed by a learned potential and then loosely by DFT, which in a few left the potential's cell as it was.", "In our tests the cohesive energies of Th to Cm missed by up to 1 eV per atom.", "The formation energy is relative to bcc Ba, hcp Mg, α-U and orthorhombic S₈.", "Our list of phases has no other structure of this formula, so none was compared.", "A partly filled 5f shell has several states in r²SCAN, and a calculation can end in one that is up to 0.1 eV per atom above the lowest, with another gap and another ranking of the magnetic orders.", "The moments on uranium are the spins alone, without the orbital moment, which opposes the spin and is usually as large or larger. The real moments on uranium, and their order, may be quite different, or they may vanish.", "Uranium has no stable isotope, so this crystal is radioactive.", "With spin–orbit coupling a gap in r²SCAN+rVV10 is usually too narrow, so it needn't be nearer the real one than the gap without.", "r²SCAN+rVV10 can choose the wrong magnetic order, or give one to a crystal that really has none."], "caution": "Some of these results are doubtful; see the notes after them.", "structure": {"cell": {"a": 12.057, "c": 13.699}, "sites": [["Ba", "18e", 0.3793, 0, 0.25], ["Mg", "6b", 0, 0, 0], ["U", "6a", 0, 0, 0.25], ["S", "36f", 0.0254, 0.1805, 0.3824]], "relaxed_in": "r²SCAN+rVV10", "before_relaxation": {"source": "a guess, made by putting other elements into another crystal's structure, and relaxing or resizing it with learned potentials", "space_group": "R-3c", "cell": {"a": 12.183, "c": 13.671}, "sites": [["Ba", "18e", 0.3782, 0, 0.25], ["Mg", "6b", 0, 0, 0], ["U", "6a", 0, 0, 0.25], ["S", "36f", 0.0232, 0.1787, 0.382]]}}, "values": {"formation_energy_eV_per_atom": -2.205, "energy_above_hull_meV_per_atom": 0, "cohesive_energy_eV_per_atom": 5.2, "band_gap_eV": 0.66, "gap_is_direct": false, "least_direct_gap_eV": 0.76, "density_g_per_cm3": 5.01, "volume_Å3_per_atom": 26.13, "magnetic_order": "ferromagnetic", "kind_of_order_is_decided_in_this_method": false, "net_moment_μB_per_formula_unit": 2.0, "formation_energy_with_spin_orbit_eV_per_atom": -2.205, "band_gap_with_spin_orbit_eV": 0.45, "dimensions_of_bonding": 3, "is_polar": false, "nearest_neighbours_Å": {"Mg–S": 2.6, "U–S": 2.73, "Ba–S": 3.14}, "neighbours": {"Ba": "8 S at 3.14 to 3.31 Å", "Mg": "6 S at 2.60 Å [MgS₆ octahedron, angles 86 to 94°]", "U": "6 S at 2.73 Å [US₆ trigonal prism]", "S": "1 Mg at 2.60 Å, 1 U at 2.73 Å and 4 Ba at 3.14 to 3.31 Å"}, "shortest_distances_of_other_pairs_Å": {"Mg–U": 3.42, "Ba–Mg": 3.94}, "lowest_mixture_of_other_formulas": [{"formula": "Ba4US6", "space_group": "R-3c", "share_of_atoms": 0.5, "formation_energy_eV_per_atom": -2.307, "structure_is_by_analogy": true}, {"formula": "Ba2US4", "space_group": "Pbam", "share_of_atoms": 0.318, "formation_energy_eV_per_atom": -2.22, "structure_is_from": "Alexandria"}, {"formula": "MgS", "space_group": "Fm-3m", "share_of_atoms": 0.182, "formation_energy_eV_per_atom": -1.699, "structure_is_from": "the Materials Project"}], "energy_above_that_mixture_meV_per_atom": -36}, "notes_on_the_results": {"notes": ["Through its 8 S, Ba shares faces with 4 Ba and 2 Mg, edges with 4 Ba and 3 U, and corners with 4 Ba, 2 Mg and 2 U. Through its 6 S, Mg shares faces with 6 Ba and 2 U, and corners with 6 Ba. Through its 6 S, U shares faces with 2 Mg, edges with 9 Ba, and corners with 6 Ba.", "The relaxed crystal is itself among the listed phases, one built by analogy with a form of Ba₃MnUS₆.", "The magnetic order is undecided, since the lowest states are too close to rank with confidence.", "The gap depends on the order: in r²SCAN+rVV10 and on the same k-points, another state, with opposed spins and no net moment, has a gap that is 0.09 eV wider.", "The band gap is indirect, from Γ to the zone-boundary point k = (0.5, 0.5, 0). Both edges of the gap belong to the majority spin. The least direct gap within one spin lies at Γ. r²SCAN puts the filled 5f levels of uranium too high and the empty ones too low, so the real gap may be much wider than r²SCAN's. Here k is in the reciprocal axes of the conventional cell.", "Spin–orbit coupling changes the gap by at most a third, and on average narrows the direct gaps by under a third of the least one, so the bands are taken not to be inverted by it.", "A run with spin–orbit coupling can settle in several states, so it was started both afresh and from the saved density of a run without the coupling. The start from the density gives the values with the coupling, since it ended 162 meV per uranium atom below the fresh start, which had no gap, or one under 0.05 eV. These starts can't rule out a still lower state. Each run that read the density was on the DFT code, and its time includes a repeat of the run that saved it."]}, "run_times": {"relaxation_and_ground_state": ["The learned potential PET-OMat, first guess at the structure, which DFT may not use (22 atoms): 9 s on 4 vCPUs (AMD EPYC).", "r²SCAN+rVV10 single point, 11 runs (spin-polarised): from 7 s (22 atoms, 3×3×3 k-mesh, light settings) to 2.0 min (44 atoms, 64 k-points) on 16 vCPUs, summing to 5.0 min.", "r²SCAN+rVV10 single point, 2 runs (22 atoms, light settings): 18 s (3×3×3 k-mesh) and 28 s (20 k-points, spin-polarised) on 4 vCPUs (Intel Xeon).", "r²SCAN+rVV10 relaxation (22 atoms, 54 k-points, spin-polarised, 5 steps): 2.9 min on 16 vCPUs (Intel Xeon).", "r²SCAN+rVV10 single point with band energies, 4 runs (22 atoms, spin-polarised): from 8 s (3×3×3 k-mesh, bands at 11 k-points) to 42 s (128 k-points, bands at 20 k-points) on 16 vCPUs, summing to 1.7 min.", "r²SCAN+rVV10+SOC single point with band energies, 3 runs (22 atoms, 3×3×3 k-mesh): from 2.6 min (bands at 11 k-points) to 14 min (with a search for the band edges over many further k-points) on 16 vCPUs (Intel Xeon), summing to 20 min.", "Together these used 8.0 vCPU-hours."]}}